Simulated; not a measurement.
{"formula": "ScCrV2O6", "space_group": "P1", "property": "lattice thermal conductivity", "of": {"temperature_K": 300}, "method": {"name": "the phonons' Boltzmann equation with three-phonon, four-phonon and isotope scattering but none by spins, and wave-like tunnelling between branches, on forces from r²SCAN+U", "program": "The DFT code, phono3py 4.13 and FourPhonon 1.3, with our own scripts for the force constants", "known_error": "Our test against measurement left out runs that failed such a check."}, "notes": ["The forces are those of the antiferromagnetic state that was calculated, at 0 K. Heat that the spins carry is left out, and so is their scattering of phonons. That scattering would lower the lattice's part, above all where the spins are disordered. In our test at 300 K, MnF₂, MnO and MnTe, and NiO and Fe₂O₃ with a U, came out at 0.7 to 1.4 times their measured conductivities, but Cr₂O₃ at 3.4 times.", "The crystal is taken as perfectly ordered, and any mixing of its elements on one kind of site, as in a solid solution, would usually lower the conductivity, and greatly if their masses differ widely.", "An element's sites are numbered in the order in which the structure lists them.", "Wavevectors q are in the reciprocal axes of the conventional cell.", "The remaining notes are on the crystal's structure and ground state.", "In our tests on oxides, the gap in r²SCAN with a U missed measured ones by 0.5 eV on average, and was about as often too wide as too narrow.", "r²SCAN+U can choose the wrong magnetic order, or give one to a crystal that really has none.", "With a U, an order of the d orbitals can distort a crystal far more than it really does."], "caution": "Some of these results are doubtful; see the notes after them.", "structure": {"cell": {"a": 5.076, "b": 5.089, "c": 5.47, "alpha": 90.7, "beta": 117.23, "gamma": 119.34}, "sites": [["Sc", "1a", 0, 0, 0], ["Cr", "1a", 0.9767, 0.4901, 0.4682], ["V", "1a", 0.5745, 0.2934, 0.8683], ["V", "1a", 0.5851, 0.7991, 0.3888], ["O", "1a", 0.0801, 0.891, 0.6669], ["O", "1a", 0.0946, 0.6878, 0.1859], ["O", "1a", 0.4634, 0.575, 0.6787], ["O", "1a", 0.4947, 0.4118, 0.1834], ["O", "1a", 0.7668, 0.0966, 0.1741], ["O", "1a", 0.7726, 0.1966, 0.6693]], "relaxed_in": "r²SCAN+U (U = 1 eV on Cr and 1 eV on V)", "starting_structure": "a calculated one from the Alexandria database"}, "values": {"conductivity_W_per_m_K": null}, "ground_state": {"method": "r²SCAN+U", "program": "dft", "energy_above_hull_meV_per_atom": 34, "magnetic_order": "antiferromagnetic"}, "notes_on_the_results": {"notes": ["Those differ slightly, which adds to the error of any difference between the runs, and can by itself fail a check.", "The conductivity isn't settled, since the fitted force constants miss the cubic forces by 32.5%, where the limit is 25%. That is a failure of the fit, which in a magnet or a metal can come of the electrons changing their state as the atoms move.", "The solution itself came to 16.9 W/(m K), as a mean over directions. That and the figures below may be far off, and count as no values. The force constants were fitted to the forces in 142 randomly displaced supercells, with Born charges found by perturbation theory with PBEsol+U, on the crystal as relaxed in that, with a U of 2.8 eV on Cr and 2.4 eV on V.", "By direction, the solution came to 17.0 W/(m K) along a, 17.8 along b and 15.8 along c, and its principal values are 15.4, 16.9 and 18.5. The lowest lies 24° from c.", "The heat capacity is 2.97 MJ/(m³ K). In displacements as large as classical thermal motion's, the cubic forces are 15% of the harmonic ones. The strongest bonds set that figure, which says little of a loosely held atom. Over all the modes, most of which carry little heat, the phonons' widths are on average 1.1% of their frequencies. Four-phonon collisions make 2% of the scattering of those that carry the heat.", "Half of the heat is carried by phonons below 100 cm⁻¹, and nine tenths below 251, in a spectrum that reaches 690. Half is carried by free paths of over 57 nm, in modes that hold 0.88% of the heat capacity. Half is carried by phonons that are faster than 4.2 km/s, and half by those that live longer than 12 ps. These medians follow whichever modes still carry the heat, so more scattering can raise them.", "By frequency, in steps of 50 cm⁻¹ from zero, the shares of the heat are 16, 35, 24, 9, 5 and 6%, with 5% above 300. By branch, counted from the lowest at each wavevector, the first 6 carry 26, 27, 29, 2, 2 and 2%, and the other 24 together 11%.", "These are the 8 modes with the largest shares of the heat on this mesh of 1,089 wavevectors, each with its number of equivalent wavevectors, its frequency, speed and lifetime, and their joint share: branch 3 at q = (0, 0, 1/9), ×2, 65 cm⁻¹, 8.0 km/s, 60 ps, 3.1%; branch 3 at q = (1/11, −1/11, 0), ×2, 63 cm⁻¹, 8.6 km/s, 53 ps, 3.0%; branch 3 at q = (0, 1/11, 0), ×2, 60 cm⁻¹, 8.1 km/s, 48 ps, 2.4%; branch 3 at q = (1/11, 0, −1/9), ×2, 62 cm⁻¹, 7.9 km/s, 39 ps, 2.0%; branch 2 at q = (1/11, 0, 0), ×2, 39 cm⁻¹, 4.5 km/s, 120 ps, 1.8%; branch 2 at q = (0, 1/11, −1/9), ×2, 39 cm⁻¹, 4.2 km/s, 110 ps, 1.5%; branch 2 at q = (−1/11, 1/11, 1/9), ×2, 39 cm⁻¹, 4.2 km/s, 100 ps, 1.3%; branch 1 at q = (1/11, 0, 0), ×2, 32 cm⁻¹, 4.4 km/s, 86 ps, 1.2%. The modes nearest Γ also stand for the longer waves that the mesh misses, so their shares, and those of the lowest frequencies, depend on the mesh.", "It would be 2% higher without four-phonon scattering, the same with one isotope of each element, and the same by relaxation times. Tunnelling between modes gives 2% of it, or 0.32 W/(m K), which is left out of the shares of the heat above. Our own correction for the longest sound waves, which phono3py's mesh samples poorly, gives 14% of the conductivity. In grains of 100 nm, whose walls scatter every phonon, it is 9.87 W/(m K), or 58% as much. That includes 0.32 W/(m K) of tunnelling, which was calculated again with the walls' scattering added to the modes' widths. Of the heat in those grains, tunnelling aside, half is carried below 129 cm⁻¹ and nine tenths below 284, and the lowest three branches carry 71%. With tunnelling, the conductivity within such a grain is 9.99 W/(m K) along a, 10.3 along b and 9.37 along c.", "By the fitted force constants, the lowest optical mode at Γ is 218 cm⁻¹, with 43% of its kinetic energy on V (22% on V2 and 21% on V1), 35% on Sc and 16% on Cr; and the lowest mode of the waves that double the cell, at q = (1/2, 0, 0), is 138 cm⁻¹, moving the atoms mostly along c, with 37% of its kinetic energy on V (22% on V2 and 16% on V1), 27% on O, 24% on Sc and 11% on Cr. A mode can be low because its atoms are heavy, so these shares needn't show which atom is held most loosely.", "A separate calculation of its harmonic spectrum, by frozen waves, found no imaginary mode at its own wavevectors.", "The remaining notes are on the crystal's structure and ground state.", "The crystal's relaxation began in space group R3 with 10 atoms in the primitive cell, and didn't keep that symmetry.", "Against the structure on which the magnetic orders were first compared, the lowest one's relaxation strains the crystal by up to 1.2% and shifts atoms by up to 0.06 Å."]}, "run_times": {"this_property": ["Drawing of randomly displaced supercells: 4 s on 4 vCPUs (AMD EPYC).", "r²SCAN+U single point, 143 runs (spin-polarised): from 35 s (60 atoms, 2×2×2 k-mesh) to 19 min (100 atoms, 18 k-points) on 16 vCPUs (AMD EPYC), summing to 5.1 h.", "r²SCAN+U single point, with its SCF unconverged (100 atoms, 2×2×2 k-mesh, spin-polarised): 18 min on 16 vCPUs (AMD EPYC).", "r²SCAN+U single point (100 atoms, 2×2×2 k-mesh, spin-polarised): 48 min on 32 vCPUs (Intel Xeon).", "r²SCAN+U single point, 2 runs (60 atoms, 2×2×2 k-mesh, spin-polarised): 16 to 23 min each on 16 vCPUs (AMD EPYC).", "PBEsol+U single point, 4 runs (20 atoms, spin-polarised): from 14 s (24 k-points, light settings) to 38 s (60 k-points) on 4 vCPUs (AMD EPYC), summing to 98 s.", "PBEsol+U single point (20 atoms, 210 k-points, spin-polarised): 30 s on 16 vCPUs (AMD EPYC).", "PBEsol+U search for the lowest filling of the orbitals, 2 runs (20 atoms, 18 k-points, spin-polarised, light settings): 12 to 82 s each on 4 vCPUs (AMD EPYC).", "PBEsol+U relaxation (20 atoms, 60 k-points, spin-polarised, 7 steps): 25 s on 16 vCPUs (AMD EPYC).", "PBEsol+U single point with band energies, 2 runs (20 atoms, 210 k-points, spin-polarised): 22 s (bands at 44 k-points) and 56 s (bands at 133 k-points) on 16 vCPUs (AMD EPYC).", "PBEsol+U DFPT permittivity and Born charges with their ground state (20 atoms, 108 k-points, 144-point k-mesh for the field's response in a reduced basis, spin-polarised): 7.0 min on 16 vCPUs (AMD EPYC).", "phono3py and FourPhonon, phonon Boltzmann transport with three-phonon scattering and randomly sampled four-phonon processes, after a fit of force constants to given forces (10 atoms, 1,089 three-phonon q-points): 22 min on 16 vCPUs (AMD EPYC).", "Together these used 131 vCPU-hours."]}}